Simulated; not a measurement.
{"series": "Loss of OSiMe3 from M(OSiMe3)4 as a radical, in the gas", "what_changes": "the central atom, M", "about": "These values are gathered from the members' own records, and the series may have further members that aren't given here. A pair of members is compared in the methods that have both. The methods disagree on it if two put it in opposite orders, each by more than any stated margin, and it's otherwise too close to tell if one is within that margin. Signs are counted likewise. A percentage is null where the mean size is within the margin. Agreement between methods doesn't show that they're right.", "quantities": [{"quantity": "the reaction's enthalpy at 298 K, in kJ/mol", "methods_and_checks": [{"for": ["Ti(OSiMe3)4", "Zr(OSiMe3)4", "Hf(OSiMe3)4", "V(OSiMe3)4"], "about": "Single points, in Gaussian bases, on PBE0-D3(BJ) structures, with shared vibrational and spin–orbit terms. CCSD(T) is in a triple-zeta basis, with MP2's correction to quadruple zeta. A member may never have been made. The check that follows covers only the members that are marked as within it. On 30 measured transition metals' bond enthalpies (nearly all to F, Cl or methyl, and none of them to Zr or Hf), ωB97M-V is off by a mean of 18 kJ/mol (4.8%), and passes the marks that were set beforehand."}, {"for": ["Si(OSiMe3)4", "Ge(OSiMe3)4", "Sn(OSiMe3)4"], "about": "Single points, in Gaussian bases, on PBE0-D3(BJ) structures, with shared vibrational and spin–orbit terms. CCSD(T) is in a triple-zeta basis, with MP2's correction to quadruple zeta. A member may never have been made. The check that follows covers only the members that are marked as within it. On 36 measured main-group bond enthalpies (nearly all to H, halogens or alkyls, and none of them to Ga or In), ωB97M-V is off by a mean of 10 kJ/mol (3.1%), and passes the marks that were set beforehand."}], "members": [{"member": "Ti(OSiMe3)4", "ωB97M-V": 475.8, "PBE0-D3(BJ)": 479.8, "r²SCAN-D4": 492.0, "ωB97M(2)": 493.2}, {"member": "Zr(OSiMe3)4", "ωB97M-V": 564.8, "PBE0-D3(BJ)": 551.3, "r²SCAN-D4": 541.6, "ωB97M(2)": 566.6}, {"member": "Hf(OSiMe3)4", "ωB97M-V": 584.0, "PBE0-D3(BJ)": 567.2, "r²SCAN-D4": 558.8, "ωB97M(2)": 585.2}, {"member": "V(OSiMe3)4", "ωB97M-V": 394.7, "PBE0-D3(BJ)": 396.2, "r²SCAN-D4": 418.3, "ωB97M(2)": 421.1}, {"member": "Si(OSiMe3)4", "ωB97M-V": 613.8, "PBE0-D3(BJ)": 583.9, "r²SCAN-D4": 573.6, "ωB97M(2)": 609.2}, {"member": "Ge(OSiMe3)4", "ωB97M-V": 466.6, "PBE0-D3(BJ)": 452.7, "r²SCAN-D4": 440.6, "ωB97M(2)": 475.9}, {"member": "Sn(OSiMe3)4", "ωB97M-V": 399.5, "PBE0-D3(BJ)": 384.5, "r²SCAN-D4": 372.2, "ωB97M(2)": 407.5}], "agreement": {"margin": 4.0, "all methods": {"on_each_member's_sign": {"agree": 7, "disagree": 0}, "on_each_pair's_order": {"agree": 20, "disagree": 1}}, "PBE0-D3(BJ) against ωB97M-V": {"on_each_member's_sign": {"agree": 7, "disagree": 0}, "on_each_pair's_order": {"agree": 20, "disagree": 1}, "mean_difference": -11.9, "mean_absolute_difference_as_percent_of_the_mean_size": 2.7, "mean_absolute_difference_in_changes_between_members_as_percent_of_their_mean_size": 12.4}, "r²SCAN-D4 against ωB97M-V": {"on_each_member's_sign": {"agree": 7, "disagree": 0}, "on_each_pair's_order": {"agree": 20, "disagree": 1}, "mean_difference": -14.6, "mean_absolute_difference_as_percent_of_the_mean_size": 5.2, "mean_absolute_difference_in_changes_between_members_as_percent_of_their_mean_size": 25.0}, "ωB97M(2) against ωB97M-V": {"on_each_member's_sign": {"agree": 7, "disagree": 0}, "on_each_pair's_order": {"agree": 20, "disagree": 1}, "mean_difference": 8.5, "mean_absolute_difference_as_percent_of_the_mean_size": 2.0, "mean_absolute_difference_in_changes_between_members_as_percent_of_their_mean_size": 11.8}}}, {"quantity": "the length of the bond that breaks, in Å", "methods_and_checks": ["Relaxed in PBE0-D3(BJ), in the DFT code. On 33 measured gas-phase bond lengths, PBE0-D3(BJ) is off by a mean of 0.009 Å (0.5%), and passes the marks that were set beforehand."], "members": [{"member": "Ti(OSiMe3)4", "PBE0-D3(BJ)": 1.796}, {"member": "Zr(OSiMe3)4", "PBE0-D3(BJ)": 1.94}, {"member": "Hf(OSiMe3)4", "PBE0-D3(BJ)": 1.931}, {"member": "V(OSiMe3)4", "PBE0-D3(BJ)": 1.782}, {"member": "Si(OSiMe3)4", "PBE0-D3(BJ)": 1.619}, {"member": "Ge(OSiMe3)4", "PBE0-D3(BJ)": 1.736}, {"member": "Sn(OSiMe3)4", "PBE0-D3(BJ)": 1.932}]}]}